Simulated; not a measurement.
{"formula": "CaPd4In", "space_group": "F-43m", "property": "Bader charges", "method": {"name": "r²SCAN, with Bader's analysis of the density", "program": "our DFT code", "known_error": "In our tests on over 100 crystals, our DFT code's and VASP's mean charges of an element differed by 0.01 e in the median, and by about 0.3 e at most, in perchlorates, where our DFT code's match a calculation with all the electrons."}, "notes": ["A Bader charge is not an oxidation state: in a salt it's usually smaller, and in an alloy it also counts how the atoms share the space.", "Our own script averages the atoms' charges, and gives any maximum of the density on a bond between two like atoms of a non-metal or metalloid to those atoms.", "Electrons between the atoms, as in an electride, count as an atom's unless the density has a maximum there."], "values": {"mean_charges_e": {"Ca": 1.39, "Pd": -0.46, "In": 0.46}, "mean_basin_volumes_Å3": {"Ca": 12.8, "Pd": 18.7, "In": 20.5}}, "structure": {"cell": {"a": 7.564}, "sites": [["Ca", "4a", 0, 0, 0], ["Pd", "16e", 0.6245, 0.6245, 0.6245], ["In", "4c", 0.25, 0.25, 0.25]], "relaxed_in": "r²SCAN", "starting_structure": "a calculated one from the Alexandria database"}, "ground_state": {"method": "r²SCAN", "program": "our DFT code", "energy_above_hull_meV_per_atom": 75, "magnetic_order": "none"}, "run_times": {"this_property": ["Our DFT code, r²SCAN single point with Bader charges (6 atoms, 9×9×9 k-mesh): 9 s on 4 vCPUs (AMD EPYC)."]}}